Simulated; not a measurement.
{"formula": "MgHg2S3", "space_group": "Imm2", "property": "point defect", "of": {"defect": "Li on Hg's site"}, "method": {"name": "HSE06 supercell at one k-point, with the atoms held where r²SCAN+rVV10 left them after a search in PBEsol, and corrected for its size", "program": "VASP 6.6.1, with our DFT code for the band gap and the permittivities, and pydefect 0.10.1 for the correction"}, "notes": ["Charges from +1 to −1 were calculated, in a supercell of 48 atoms whose images lie 10.1 Å apart. There, at one mean-value k-point, away from Γ, VASP relaxed ten defect structures with PBEsol, and then, with r²SCAN+rVV10, the best at each charge that the defect held. A relaxation stops, often at its first step in the second functional, once it is predicted to gain under 4 meV more in the first or 8 meV in the second, and that gain is counted. One that runs out of steps may have up to 50 meV left. The size correction (after Kumagai and Oba) uses a static permittivity of 13.0 to 15.6 by axis.", "This Li has no valence electron left to give once the defect's charge is −1, so at +1 the further holes are on the host's atoms. Only the nearest neighbours are listed, so longer bonds may be left out.", "The remaining notes are on the crystal's structure and ground state.", "Without spin–orbit coupling, a narrow gap in r²SCAN+rVV10 of a compound of Sb, Te, Hg or Tl can be too wide as well as too narrow."], "caution": "Some of these results are doubtful; see the notes after them.", "structure": {"cell": {"a": 4.125, "b": 12.313, "c": 5.781}, "sites": [["Mg", "2a", 0, 0, 0], ["Hg", "4d", 0, 0.3348, 0.0057], ["S", "2b", 0, 0.5, 0.2739], ["S", "4d", 0, 0.161, 0.2455]], "relaxed_in": "r²SCAN+rVV10", "starting_structure": "a calculated one from the Alexandria database"}, "values": {"host_band_gap_eV": 1.54, "stable_charges": [1, -1], "transition_levels": [{"charges": "+1/-1", "above_valence_band_eV": 0.2, "below_conduction_band_eV": 1.34}]}, "ground_state": {"method": "r²SCAN+rVV10", "program": "our DFT code", "energy_above_hull_meV_per_atom": 54, "magnetic_order": "none"}, "notes_on_the_results": {"notes": ["VASP then ran HSE06 on two of the defect's structures and on the perfect cell, with the atoms held. Those are the states that were stable in r²SCAN or might become so, and the hybrid hasn't tested any other charge. The valence-band top is the perfect cell's highest level, moved by r²SCAN's step from its k-point to the true top, and the gap of 1.5 eV is HSE06's by our DFT code. These values leave out spin–orbit coupling, which narrows the ground state's gap by 0.02 eV.", "As the Fermi level rises through the gap, the defect's charge goes from +1 to −1. (+1/−1) lies 0.20 eV above the valence-band top and 1.34 eV below the conduction-band bottom. It takes more than one electron at once (negative U), and there the charge 0 lies 0.17 eV higher by a hydrogen-like estimate.", "Counting from the valence-band top, the study from r²SCAN+rVV10's energies, in the same gap, has (+1/−1) at 0.03 eV.", "At a charge of −1, it has 4 S at 2.44 Å, where Hg had 4 S at 2.55 Å. At a charge of +1, it has 4 S at 2.30 to 2.44 Å, where Hg had 4 S at 2.55 Å, and lies 0.4 Å off the site, and 2 S atoms have moved 1.0 to 1.2 Å off their sites, and two S have formed a bond of 2.11 Å.", "Another form of this crystal is 1 meV per atom lower, so this one may be unstable to a distortion that this supercell can't hold."], "on_the_method": {"known_error": "Only two deep acceptors' levels were checked, which were 0.06 and 0.13 eV deeper than measured."}}, "run_times": {"this_property": ["Our DFT code, r²SCAN single point, 2 runs (6 atoms): 4 s (64 k-points) and 12 s (243 k-points) on 4 vCPUs (Intel Xeon 6975P-C).", "Our DFT code, r²SCAN single point with band energies (6 atoms, 144 k-points, bands at 162 k-points): 7 s on 16 vCPUs (AMD EPYC).", "Our DFT code, r²SCAN single point with band energies (6 atoms, 144 k-points, bands at 4 k-points): 7 s on 4 vCPUs (Intel Xeon Platinum 8488C).", "Our DFT code, HSE06 single point (6 atoms, 135 k-points): 48 s on 16 vCPUs (AMD EPYC).", "Our DFT code, r²SCAN single point with band energies (6 atoms, 135 k-points, bands at 4 k-points): 10 s on 4 vCPUs (AMD EPYC).", "Our DFT code, r²SCAN DFPT Γ-point phonons, permittivity and Born charges with their ground state (6 atoms, 144 k-points, 972-point k-mesh for the density and further k-points of its own for the field's response): 58 s on 16 vCPUs (AMD EPYC).", "pydefect, finite-size charge corrections, 15 runs: 2 to 4 s each on 4 vCPUs (AMD EPYC), summing to 44 s.", "Its runs, timed or not, include those on the perfect crystal, and the semilocal search for the defect's structures."]}}